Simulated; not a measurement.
{"series": "Permittivity and gap: perovskite ATiO₃ with 1 Ca for A and 1 Hf for Ti in 8 formula units, with its cations in a quasi-random order, stress-free", "what_changes": "A", "about": "These values are gathered from the members' own records, and the series may have further members that aren't given here. A pair of members is compared in the methods that have both. The methods disagree on it if two put it in opposite orders, each by more than any stated margin, and it's otherwise too close to tell if one is within that margin. Signs are counted likewise. A percentage is null where the mean size is within the margin. Agreement between methods doesn't show that they're right.", "quantities": [{"quantity": "1000 over the mean static permittivity", "methods_and_checks": [{"for": ["Ba"], "about": "DFT in VASP at 0 K, in small ordered cells, from structures that the learned potential PET-MAD proposed. Each functional has its own relaxations. A ferroelectric cell's permittivity is that of one frozen domain. So a dopant or strain that makes it more polar can lower it here, and yet raise it at room temperature, by bringing the Curie point nearer. No such permittivity has a check against measurements. Of the checks against measurements that bear on such cells, r²SCAN+rVV10 passed 2 and missed 3, as the members' records say. It missed the check of changes with doping and alloying. A doped cell is one arrangement in one shape of cell, either of which can decide the sign of a change."}, {"for": ["Sr"], "about": "DFT in VASP at 0 K, in small ordered cells, from structures that the learned potential PET-MAD proposed. Each functional has its own relaxations. A ferroelectric cell's permittivity is that of one frozen domain. So a dopant or strain that makes it more polar can lower it here, and yet raise it at room temperature, by bringing the Curie point nearer. No such permittivity has a check against measurements. Of the checks against measurements that bear on such cells, r²SCAN+rVV10 passed 2 and missed 3, as the members' records say. It missed the check of changes with doping and alloying. A doped cell is one arrangement in one shape of cell, either of which can decide the sign of a change. Undoped SrTiO₃ is slightly ferroelectric here in r²SCAN+rVV10 and PBEsol, but not in the LDA, so a change that undoes this can raise its permittivity. The real crystal isn't polar even when cold, because of its ions' quantum motion, which is left out here."}], "members": [{"member": "Ba", "note": "By formal charges, its ions' shifts give a polarisation in µC/cm² of 22.9 in r²SCAN+rVV10, 23.7 in PBEsol and 21 in the LDA. Its own record lists a doubt.", "r²SCAN+rVV10": 20.0, "PBEsol": 17.0, "LDA": 13.1}, {"member": "Sr", "note": "By formal charges, its ions' shifts give a polarisation in µC/cm² of 14.6 in r²SCAN+rVV10, 17.3 in PBEsol and 11.5 in the LDA. Its own record lists a doubt.", "r²SCAN+rVV10": 8.1, "PBEsol": 9.3, "LDA": 2.9}], "agreement": {"margin": 0.4, "all methods": {"on_each_member's_sign": {"agree": 2, "disagree": 0}, "on_each_pair's_order": {"agree": 1, "disagree": 0}}, "PBEsol against r²SCAN+rVV10": {"on_each_member's_sign": {"agree": 2, "disagree": 0}, "on_each_pair's_order": {"agree": 1, "disagree": 0}, "mean_difference": -0.9, "mean_absolute_difference_as_percent_of_the_mean_size": 14.9, "mean_absolute_difference_in_changes_between_members_as_percent_of_their_mean_size": 35.3}, "LDA against r²SCAN+rVV10": {"on_each_member's_sign": {"agree": 2, "disagree": 0}, "on_each_pair's_order": {"agree": 1, "disagree": 0}, "mean_difference": -6.05, "mean_absolute_difference_as_percent_of_the_mean_size": 43.1, "mean_absolute_difference_in_changes_between_members_as_percent_of_their_mean_size": 14.3}}}, {"quantity": "the permittivity between fields of ±1 MV/cm along the most polarisable axis", "methods_and_checks": ["DFT in VASP at 0 K, in small ordered cells, from structures that the learned potential PET-MAD proposed. Each functional has its own relaxations. Of the checks against measurements that bear on such cells, r²SCAN+rVV10 passed none and missed 1, as the members' records say. A doped cell is one arrangement in one shape of cell, either of which can decide the sign of a change."], "members": [{"member": "Ba", "note": "Its own record lists a doubt.", "r²SCAN+rVV10": 52.9, "PBEsol": 62.1, "LDA": 107.0}, {"member": "Sr", "note": "The field switches it in every functional. Its own record lists a doubt.", "r²SCAN+rVV10": 192.0, "PBEsol": 203.0, "LDA": 181.0}], "agreement": {"margin": 5.4, "all methods": {"on_each_member's_sign": {"agree": 2, "disagree": 0}, "on_each_pair's_order": {"agree": 1, "disagree": 0}}, "PBEsol against r²SCAN+rVV10": {"on_each_member's_sign": {"agree": 2, "disagree": 0}, "on_each_pair's_order": {"agree": 1, "disagree": 0}, "mean_difference": 10.1, "mean_absolute_difference_as_percent_of_the_mean_size": 8.2, "mean_absolute_difference_in_changes_between_members_as_percent_of_their_mean_size": 1.3}, "LDA against r²SCAN+rVV10": {"on_each_member's_sign": {"agree": 2, "disagree": 0}, "on_each_pair's_order": {"agree": 1, "disagree": 0}, "mean_difference": 21.6, "mean_absolute_difference_as_percent_of_the_mean_size": 26.6, "mean_absolute_difference_in_changes_between_members_as_percent_of_their_mean_size": 46.8}}}, {"quantity": "the gap, in eV", "methods_and_checks": ["DFT in VASP at 0 K, in small ordered cells, from structures that the learned potential PET-MAD proposed. Each functional has its own relaxations, but for the hybrids and any G₀W₀, which are on the r²SCAN+rVV10 structures. Of the checks against measurements that bear on such cells, HSE06 passed 1 and missed none, as the members' records say. A doped cell is one arrangement in one shape of cell, either of which can decide the sign of a change."], "members": [{"member": "Ba", "note": "Its own record lists a doubt.", "r²SCAN+rVV10": 2.83, "PBEsol": 2.43, "LDA": 2.29, "HSE06": 3.97, "dielectric-dependent hybrid": 4.04}, {"member": "Sr", "note": "Its own record lists a doubt.", "r²SCAN+rVV10": 2.6, "PBEsol": 2.26, "LDA": 2.14, "HSE06": 3.73, "dielectric-dependent hybrid": 3.76}], "agreement": {"margin": 0.02, "all methods": {"on_each_member's_sign": {"agree": 2, "disagree": 0}, "on_each_pair's_order": {"agree": 1, "disagree": 0}}, "PBEsol against r²SCAN+rVV10": {"on_each_member's_sign": {"agree": 2, "disagree": 0}, "on_each_pair's_order": {"agree": 1, "disagree": 0}, "mean_difference": -0.37, "mean_absolute_difference_as_percent_of_the_mean_size": 13.6, "mean_absolute_difference_in_changes_between_members_as_percent_of_their_mean_size": 26.1}, "LDA against r²SCAN+rVV10": {"on_each_member's_sign": {"agree": 2, "disagree": 0}, "on_each_pair's_order": {"agree": 1, "disagree": 0}, "mean_difference": -0.5, "mean_absolute_difference_as_percent_of_the_mean_size": 18.4, "mean_absolute_difference_in_changes_between_members_as_percent_of_their_mean_size": 34.8}, "HSE06 against r²SCAN+rVV10": {"on_each_member's_sign": {"agree": 2, "disagree": 0}, "on_each_pair's_order": {"agree": 1, "disagree": 0}, "mean_difference": 1.14, "mean_absolute_difference_as_percent_of_the_mean_size": 41.8, "mean_absolute_difference_in_changes_between_members_as_percent_of_their_mean_size": 4.3}, "dielectric-dependent hybrid against r²SCAN+rVV10": {"on_each_member's_sign": {"agree": 2, "disagree": 0}, "on_each_pair's_order": {"agree": 1, "disagree": 0}, "mean_difference": 1.18, "mean_absolute_difference_as_percent_of_the_mean_size": 43.6, "mean_absolute_difference_in_changes_between_members_as_percent_of_their_mean_size": 21.7}}}]}